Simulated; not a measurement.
{"film": "amorphous In–Ga–Zn oxide (In:Ga:Zn = 2:1:3)", "defect": "an oxygen vacancy", "method": "Plane-wave PAW DFT in VASP 6.6.1, with the potentials In_d, Ga_d_GW, Zn, O and H, at 450 eV, in a periodic amorphous cell of about 72 metal atoms, made self-consistent at the one k-point (¼, ¼, ¼). Each run begins with a rough one in PBEsol, which in a charged cell gives a BRMIX warning, as it starts from neutral atoms. Every run is a single point at a structure that r²SCAN relaxed in our DFT code, in a cell that a learned potential had quenched. A defect's structure is a minimum from a search about one site. It needn't be the lowest there, nor its charge the stable one. The cell has one defect for about 100 O, and a uniform background cancels any charge. Its O are matched to the perfect film's by the least movement, which also names any vacant site, and a distance from the defect is from the nearest of that site and its H. r²SCAN and LAK are meta-GGAs, and HSE06 is a screened hybrid. A quadrupole coupling, as NMR sees it, is C_Q = eQV_zz/h, where V_zz is the largest principal value in size of the electric field gradient at the nucleus, with the atoms at rest and no spin. η is that tensor's asymmetry, from 0 to 1, and near 1 the sign of C_Q means little. Q is 2.85783 for ²H, −25.58 for ¹⁷O, 772 for ¹¹⁵In, 107 for ⁷¹Ga and 122 for ⁶⁷Zn, in mb (Pyykkö, Mol. Phys. 116, 1328, 2018), the last good to 8%. The cores are frozen, so their polarisation is left out. The atoms described are any H, any hydroxyl's O, the nearest metal to any H on metal and, where electrons are trapped, the nearby metal or pair of metals whose spheres gain most s electrons in r²SCAN. Beside an H, those must also match the metals that hold the electrons in our DFT code. If that leaves no O or no metal, the most changed one is added, which is that within 4 Å whose 1s level the defect moves most, up or down. In, Ga and Zn count as bonded to O within 2.65, 2.35 and 2.5 Å, and to H within 2.45, 2.2 and 2.25, and H to O within 1.3.", "film's_making": "The film is modelled by 7 cubic, periodic and stoichiometric cells of 162 atoms, with no surface and no hydrogen of their own. A learned potential cooled each from a melt, at 10 K/ps from 1,900 to 700 K, at no pressure. 3 more of this film's cells were dropped for beginning to crystallise. r²SCAN relaxed the cells to zero pressure, though a cube keeps a shear stress of about 1 GPa, and aged them: it put a vacancy (neutral, and +2) or a proton at each O, or a hydride beside each metal atom, relaxed, undid that and relaxed again, and kept any form that was over 0.04 eV lower with no O–O or metal–metal bond. A wider search can still find lower ones. A sputtered or ALD film isn't made so, and its structure may differ.", "known_errors": "Against PySCF's r²SCAN with all electrons in 11 small molecules, the gradients at In, Ga and Zn were on average 10 to 12% too small with the usual potentials, and 2 to 4% with semicore ones, which free the next s and p shells. With either they were about 4% too small at O, and 3% too large at H. In four cells of amorphous InGaZnO₄, semicore potentials raised In's by 10%, Ga's by 9% and Zn's by 4%. No value here is corrected for that. In five defects' cells with the usual potentials, a cutoff of 600 eV or four k-points moved an element's in r²SCAN by under 1% on average. No larger cell was tried, and no second code has repeated a film.", "lab_check": "Against seven measured couplings of Zn, Ga and O in crystalline oxides and hydroxides, r²SCAN's median miss was 20%, which misses our bar of 15%, LAK's 20% and HSE06's 18%. r²SCAN's were 20 to 26% too small at three Ga, 43% at the one Zn, and up to 17% too large at three O. With semicore potentials, which we tried afterwards, its median miss was 18%. We found none at In or H, or in a film.", "series": "Quadrupole couplings: oxygen vacancies in amorphous In–Ga–Zn oxide (In:Ga:Zn = 2:1:3)", "cell": {"name": "cell 1, site 117", "atoms_with_no_defect": "In24 Ga12 Zn36 O90", "side_Å": 12.56, "film's_density_g/cm³": 6.06}, "charge": "0", "metals_about_the_vacant_site_in_the_perfect_film": "In2Zn", "atoms_within_4_Å_of_the_defect_or_described_below,_by_their_numbers_in_this_cell,_xyz_in_Å": "the vacant site: 0.00 0.00 0.00; Zn 48: 1.55 0.29 0.59; In 20: 0.45 -1.22 -1.38; In 18: -1.20 0.04 1.72; O 91: -1.25 2.13 1.24; O 74: -2.77 0.11 0.12; O 158: 0.52 0.64 -2.69; O 97: 1.76 2.22 0.14; O 127: 2.66 -0.63 -0.98; O 106: -1.47 -1.99 1.84; O 115: 0.85 -3.02 -0.12; O 118: 0.34 0.26 3.19; In 2: 0.95 2.62 -1.82; O 105: -1.69 -1.50 -2.51; O 153: 2.91 -0.65 1.60; Zn 65: -3.02 -1.41 -1.03; Zn 42: 0.42 3.27 1.12; In 21: -2.77 2.10 -0.56; O 107: -1.17 3.26 -1.44; In 7: -1.00 -3.58 0.64; O 154: -2.64 1.41 -2.62", "about_this_form": ["In r²SCAN this form's highest filled level lies over the conduction edge or within 0.3 eV of it, so in a larger cell the band may take its electrons."], "nuclei": [{"nucleus": "¹⁷O of atom 106", "is": "the most changed O within 4 Å", "neighbours_(and_how_many_O_each_metal_has)": "Zn at 1.94 Å (4 O), In at 2.04 Å (5 O), In at 2.05 Å (5 O)", "from_the_defect_Å": 3.08, "in_the_perfect_film": "Zn at 1.92 Å (4 O), In at 2.04 Å (5 O), In at 2.06 Å (6 O)", "moved_from_there_Å": 0.11, "in_the_perfect_film_in_r²SCAN": {"C_Q_MHz": 5.13, "η": 0.41}, "C_Q_MHz": {"r²SCAN": 5.34, "LAK": 4.89, "HSE06": 5.54}, "η": {"r²SCAN": 0.42, "LAK": 0.41, "HSE06": 0.48}}, {"nucleus": "¹¹⁵In of atom 20", "is": "a metal with a share of the trapped electrons", "neighbours": "O at 2.16, 2.23, 2.27, 2.31 and 2.44 Å; nearest metal Zn at 2.71 Å", "from_the_defect_Å": 1.89, "in_the_perfect_film": "O at 2.05, 2.12, 2.21, 2.23, 2.30 and 2.38 Å; nearest metal Zn at 3.01 Å", "moved_from_there_Å": 0.15, "s_electrons_gained_in_r²SCAN": 0.1, "in_the_perfect_film_in_r²SCAN": {"C_Q_MHz": -304, "η": 0.94}, "C_Q_MHz": {"r²SCAN": 229, "LAK": 235, "HSE06": 246}, "η": {"r²SCAN": 0.74, "LAK": 0.82, "HSE06": 0.77}}], "other_atoms_within_4_Å": {"columns": "the atom (and its neighbours), its distance from the defect in Å, C_Q in MHz in the perfect film in r²SCAN, the same here in r²SCAN, LAK and HSE06, and η here in r²SCAN", "rows": ["Zn 48 (3 O, was 4 O) 1.68 33.8 -21.0 -20.9 -21.3 0.83", "In 18 (5 O, was 6 O) 2.10 -155 295 285 302 0.57", "O 91 (In3Zn) 2.76 2.00 2.21 2.02 2.33 0.44", "O 74 (In2Zn2) 2.77 -2.50 -2.11 -2.05 -2.24 0.27", "O 158 (In3Zn) 2.81 -1.01 -0.95 -0.91 -1.16 0.71", "O 97 (InZn3) 2.83 -2.51 1.98 1.92 1.93 0.80", "O 127 (InGa2Zn) 2.90 3.56 3.85 3.72 3.94 0.49", "O 115 (In2Zn) 3.14 4.97 4.32 4.06 4.66 0.54", "O 118 (In2Zn2) 3.22 -1.89 -1.83 -1.74 -1.99 0.60", "In 2 (6 O) 3.32 -214 -159 -159 -168 0.64", "O 105 (In2GaZn) 3.38 3.66 3.78 3.63 3.89 0.71", "O 153 (InGaZn2) 3.38 -1.37 -1.60 -1.51 -1.62 0.66", "Zn 65 (4 O) 3.48 -17.9 -14.7 -15.0 -15.2 0.61", "Zn 42 (4 O) 3.48 21.1 23.1 23.6 23.3 0.53", "In 21 (6 O) 3.52 -177 144 142 150 0.79", "O 107 (In4) 3.75 -1.60 -1.86 -1.86 -1.87 0.36", "In 7 (5 O) 3.78 -194 -161 -160 -173 0.73", "O 154 (In3Ga) 3.98 2.57 2.11 1.91 2.30 0.37"]}, "run_times": ["r²SCAN ground state, with core levels and field gradients, in VASP, 2 runs (161 to 162 atoms): 639 to 709 s each on 16 vCPUs (AMD EPYC).", "LAK ground state, with core levels and field gradients, in VASP (161 atoms): 653 s on 16 vCPUs (Intel Xeon).", "HSE06 ground state, with core levels and field gradients, in VASP (161 atoms): 3,201 s on 16 vCPUs (AMD EPYC)."]}